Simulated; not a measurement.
{"formula": "C10H8CuN2O6PV", "space_group": "P-1", "property": "refractive index and optical absorption", "method": {"name": "r²SCAN+rVV10 by independent particles, moved to HSE06's gap, without excitons, local fields, phonons or spin–orbit coupling", "program": "dft", "known_error": "We have no test on magnets, and in our tests on 54 other crystals with direct gaps over 1.2 eV, it missed the refractive index measured below the gap by 3% on average."}, "notes": ["In a magnet one shift for all transitions is crude, and those within an ion's own shell, which colour many such crystals, are missing. Local fields would lower the index and the absorption most for light polarised perpendicular to its chains.", "The onsets share the error of HSE06's gap. In our tests on nine magnetic oxides of copper, HSE06's gap was always wider than the measured one, by 1.4 eV on average.", "The remaining notes are on the crystal's structure and ground state.", "r²SCAN binds monovalent Cu in oxides too weakly against divalent Cu and the metal, by about 0.1 eV for each Cu atom in our test against measurement. So it makes Cu₂O unstable against CuO and Cu, though the real one is stable.", "Without a U, the gap in r²SCAN+rVV10 of a compound with moments on an open d shell can be several times too narrow.", "r²SCAN+rVV10 can choose the wrong magnetic order, or give one to a crystal that really has none."], "caution": "Some of these results are doubtful; see the notes after them.", "structure": {"cell": {"a": 5.485, "b": 10.099, "c": 11.574, "alpha": 73.31, "beta": 80.01, "gamma": 87.45}, "sites": [["N", "2i", 0.0774, 0.2638, 0.157], ["N", "2i", 0.4039, 0.188, 0.2991], ["H", "2i", 0.0837, 0.4931, 0.6975], ["H", "2i", 0.0803, 0.7759, 0.978], ["H", "2i", 0.1533, 0.4278, 0.4338], ["H", "2i", 0.2565, 0.8575, 0.4783], ["H", "2i", 0.3094, 0.9439, 0.6563], ["H", "2i", 0.3828, 0.4376, 0.842], ["H", "2i", 0.386, 0.5869, 0.9848], ["H", "2i", 0.468, 0.3309, 0.5662], ["Cu", "2i", 0.3315, 0.1187, 0.1656], ["V", "2i", 0.1357, 0.8001, 0.247], ["C", "2i", 0.076, 0.3379, 0.2374], ["C", "2i", 0.0868, 0.7095, 0.9192], ["C", "2i", 0.0883, 0.5534, 0.7609], ["C", "2i", 0.2556, 0.523, 0.8422], ["C", "2i", 0.2567, 0.6035, 0.9212], ["C", "2i", 0.2551, 0.2913, 0.3211], ["C", "2i", 0.2733, 0.3452, 0.417], ["C", "2i", 0.3962, 0.8137, 0.534], ["C", "2i", 0.4249, 0.863, 0.6314], ["C", "2i", 0.4492, 0.2909, 0.4907], ["P", "2i", 0.3273, 0.109, 0.8907], ["O", "2i", 0.1263, 0.2069, 0.8299], ["O", "2i", 0.1225, 0.9361, 0.2967], ["O", "2i", 0.1222, 0.6635, 0.3623], ["O", "2i", 0.2459, 0.0696, 0.0279], ["O", "2i", 0.3661, 0.9878, 0.8372], ["O", "2i", 0.4355, 0.7962, 0.1466]], "relaxed_in": "r²SCAN+rVV10", "starting_structure": "a measured one from the Crystallography Open Database"}, "values": {"refractive_index_at_long_wavelengths": 1.82, "electronic_permittivity": 3.32, "refractive_index_at_589_nm": 1.87, "refractive_index_at_589_nm_by_polarisation": {"at 50° from a": 1.64, "at 27° from b": 1.93, "at 41° from a": 2.02}, "birefringence_at_long_wavelengths": 0.339, "birefringence_at_589_nm": 0.381, "abbe_number": 24, "onset_of_direct_absorption_at_1_per_μm_eV": 3.74, "onset_above_band_gap_eV": 0.0, "onset_of_direct_absorption_at_10_per_μm_eV": 4.62, "direct_absorption_at_589_nm_per_μm": 0, "efficiency_of_an_ideal_solar_cell_0.5_μm_thick_by_direct_absorption_percent": 0.2}, "ground_state": {"method": "r²SCAN+rVV10", "program": "dft", "energy_above_hull_meV_per_atom": 204, "magnetic_order": "antiferromagnetic"}, "notes_on_the_results": {"notes": ["Every transition is moved up by 1.75 eV, which makes the least direct gap 3.74 eV, as in HSE06. That is also its band gap.", "The transition across r²SCAN+rVV10's least direct gap, at Γ, is weak: its Kane energy 2|p|²/m is 0.02 eV, as a mean over polarisations. The first transition at that point whose mean Kane energy is 1 eV or more lies 1.47 eV higher.", "Some polarisation reaches 1 per μm at 3.74 eV, but from 3.81 to 4.40 eV none does, and only at 4.50 eV do they all. The first polarisation lies at 37° from c and the last at 45° from b, 89° apart. In between, the strongest absorption falls back to 0.00 per μm, at 3.90 eV.", "Up to 11 eV, the mean ε₂, smoothed by 0.1 eV, has peaks of 4.1 at 5.2 eV, 2.8 at 6.5 eV, 3.8 at 7.5 eV and 1.6 at 9.3 eV.", "A weaker band lies below the main absorption, and the onset at 1 per μm may be either's."]}, "run_times": {"this_property": ["HSE06 single point with band energies (58 atoms, 16 k-points, bands at 4 k-points, spin-polarised): 99 s on 32 vCPUs (AMD EPYC).", "r²SCAN+rVV10 single point with independent-particle optics (58 atoms, 72 k-points, 36-point k-mesh for the optics, 285 bands, k·p interpolation between the k-points, spin-polarised): 4.7 min on 16 vCPUs (AMD EPYC).", "r²SCAN+rVV10 single point with independent-particle optics (58 atoms, 72 k-points, 1 k-point for the optics, 86 empty bands, spin-polarised): 6.2 min on 16 vCPUs (AMD EPYC).", "Together these used 3.8 vCPU-hours."]}}